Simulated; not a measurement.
{"property": "formation energy and charge levels of a defect in a 2D semiconductor or insulator", "host": "monolayer MoS₂ (2H)", "formula": "MoS2", "defect": "Sc on a site of S", "symbol": "Sc_S", "series": ["Atoms on a site of S, in monolayer MoS₂, with what is put in changing", "Monolayers with Sc on the site of an anion, with the host changing"], "method": "Plane-wave PAW DFT in our DFT code, on a free-standing monolayer that repeats only in its plane, with no symmetry and no vibrations. r²SCAN+rVV10 made 73 rough relaxations in a cell of 48 sites at one k-point, from different sites, remade bonds, random moves and net spins, and from the lowest neutral shapes among 120 relaxations in the learned potential PET-MAD and in another. r²SCAN+rVV10 relaxed the lowest few at each charge in the main cell of 108 sites at Γ, and HSE06, which has no dispersion here, relaxed the lowest few of those, and each charge's shape at the next. r²SCAN+rVV10 also tried HSE06's lowest. rev-vdW-DF2 relaxed only r²SCAN+rVV10's lowest, or failing that HSE06's. Each of these three functionals has its own lattice, which is held. Forces were brought under 0.025 eV/Å. The charges from −2 to +2 were tried. The screened hybrid is a single point on HSE06's structure. It is r²SCAN with a share of exact exchange that follows the sheet's calculated screening, from 6% at short range to 100% at long range. Spin–orbit coupling is only in the values that name it, which are single points with any moment along the normal. Each listed charge's lowest state in the main cell was tested by our DFT code's search for lower electronic states. A charged cell is corrected to a lone defect by our own form of the dielectric-slab correction (after Komsa and others, Phys. Rev. X 4, 031044), with r²SCAN+rVV10's static polarisabilities and the far atoms' potentials.", "lab_check_and_known_error": "This kind missed its lab check for levels, sites and ionisation energies, and passed it for the type of doping. The levels were measured by tunnelling in Mo and W dichalcogenides on substrates, while these sheets are free, and are themselves uncertain by 0.1 to 0.35 eV. With spin–orbit shifts added, HSE06's one-electron levels missed 21 measured depths by 0.30 eV on average (14% of the gap, against a mark of 10%), mostly by being shallower, and ordered 87% of clearly different pairs rightly. Its charge transition levels missed 12 by 0.29 eV (15%), the screened hybrid's by 0.27 (14%), and both ordered only 55% rightly. HSE06 had the measured type of doping in 24 of 26 cases, and the site, shape or spin in 10 of 14, some of them measured on thicker crystals, and two hosts' ionisation energies missed by 3% on average. Before doubtful measurements were set aside those were 25 of 29, 10 of 15 and, for three hosts, 6%. No formation energy was checked against a measurement. In r²SCAN+rVV10, and mostly in Mo and W dichalcogenides, a cell about twice as large moved formation energies and levels by 0.02 eV on average (under 1% of the mean energy or gap), though a shallow carrier's can move by 0.2. In that functional VASP repeated 49 formation energies to 0.02 eV on average (0.7% of their mean size), and 99 levels to under 0.01 eV (0.3% of the gap). In 59 cases from across this kind, a search with three times the starts found an HSE06 state that was over 0.1 eV lower (4% of a typical gap) at 10 of 195 charges, by up to 0.85 eV, though at none in a Mo or W dichalcogenide.", "definitions": "A defect counts as named while its guests stay near their sites and no other atom leaves its own by most of a bond. Other defects of the same atoms, such as swaps, weren't searched in full. Charge transition levels are thermodynamic, between the lowest shapes and spins found at each charge, and include the weakly screened energy of charging a sheet in vacuum. Of the band gaps, only the screened hybrid's and G₀W₀'s have that energy too, so a level just beyond another method's edge (a negative depth) can be inside a free sheet's gap. The screened hybrid's depths can be a few tenths of an eV too large, as its gap is mostly wider than G₀W₀'s and lacks spin–orbit coupling. A substrate or a dielectric would narrow the gap, and make donors and acceptors shallower. A carrier spreads over the cell if its mean weight on the outer half of the atoms is over 60% of that on all. A charge that is only such a carrier isn't counted, and a method that doesn't hold a charge has no value for its levels. A defect that is positive at mid-gap acts as a donor, and one that is negative as an acceptor, while a neutral one may still be a deep trap. There two charges are given where a level lies within 0.1 eV, and a neutral defect's spread carrier counts as given up. The screening length is 2π times the in-plane polarisability. One-electron levels are Kohn–Sham eigenvalues above that method's valence band, aligned by the far atoms with no charge correction. They're among the ten bands on either side of the last filled one, less those that spread over the cell. Without spin or spin–orbit coupling each holds two electrons. HSE06's solid reservoirs have r²SCAN+rVV10's cells, which are scaled to its own minimum unless they hold layers, chains or molecules. In a limit that is rich in one of the host's elements, the monolayer sets the other's, and no further compound is considered. A method in which the monolayer is unstable against its elements has no such limits. Heights count from the bent sheet, and nearest atoms are in Å from the defect's middle, with z along the normal. Moments are Hirshfeld's. A small v is a vacancy.", "notes": ["Sc_S(+1) has another spin within 0.05 eV in HSE06, so its spin is undecided.", "In HSE06 the level to the charge +2 lies well inside the valence band, and isn't listed.", "At the charge -2, r²SCAN+rVV10 didn't hold a further electron at the defect."], "host_values": {"lattice_constants_Å": {"HSE06": [3.15], "r²SCAN+rVV10": [3.172], "rev-vdW-DF2": [3.17]}, "bonds_in_HSE06_Å": {"Mo–S": [2.39]}, "band_gap_eV": {"HSE06": 2.22, "screened hybrid": 2.75, "r²SCAN+rVV10": 1.77, "rev-vdW-DF2": 1.73, "r²SCAN+rVV10 with spin–orbit coupling": 1.73, "G₀W₀ from r²SCAN, on HSE06's structure": 2.49}, "valence_band_from_the_vacuum_eV": {"HSE06": -6.38, "screened hybrid": -6.66, "r²SCAN+rVV10": -6.16, "rev-vdW-DF2": -6.16, "r²SCAN+rVV10 with spin–orbit coupling": -6.12}, "static_screening_length_in_r²SCAN+rVV10_Å": 42.2, "formation_energy_eV_per_formula_unit": {"HSE06": -2.92, "r²SCAN+rVV10": -2.78, "rev-vdW-DF2": -2.68}}, "formation_energy_when_neutral_eV": {"from hcp Sc and α-S": {"HSE06": 1.63, "r²SCAN+rVV10": 1.72, "rev-vdW-DF2": 1.78}, "on the two limits": "They are lower bounds, since a guest's own compounds with the host's elements may form first, which can raise them by several eV.", "Mo-rich, with Sc from hcp Sc": {"HSE06": 0.17, "r²SCAN+rVV10": 0.33, "rev-vdW-DF2": 0.44}, "S-rich, with Sc from hcp Sc": {"HSE06": 1.63, "r²SCAN+rVV10": 1.72, "rev-vdW-DF2": 1.78}}, "charge_with_the_Fermi_level_at_mid_gap": {"HSE06": "0", "screened hybrid": "0", "r²SCAN+rVV10": "0", "rev-vdW-DF2": "0"}, "charges_stable_within_the_gap": {"HSE06": [1, 0, -1], "screened hybrid": [1, 0, -1]}, "charge_transition_levels": [{"transition": "(+1/0)", "from_the_vacuum_eV": {"HSE06": -5.86, "screened hybrid": -5.82, "r²SCAN+rVV10": -5.85, "rev-vdW-DF2": -5.95, "r²SCAN+rVV10 with spin–orbit coupling": -5.85}, "above_the_valence_band_eV": {"HSE06": 0.52, "screened hybrid": 0.83, "r²SCAN+rVV10": 0.31, "rev-vdW-DF2": 0.21, "r²SCAN+rVV10 with spin–orbit coupling": 0.27}, "below_the_conduction_band_eV": {"HSE06": 1.7, "screened hybrid": 1.92, "r²SCAN+rVV10": 1.46, "rev-vdW-DF2": 1.51, "r²SCAN+rVV10 with spin–orbit coupling": 1.46}}, {"transition": "(0/-1)", "from_the_vacuum_eV": {"HSE06": -4.71, "screened hybrid": -4.68, "r²SCAN+rVV10": -4.71, "rev-vdW-DF2": -4.81, "r²SCAN+rVV10 with spin–orbit coupling": -4.71}, "above_the_valence_band_eV": {"HSE06": 1.66, "screened hybrid": 1.98, "r²SCAN+rVV10": 1.45, "rev-vdW-DF2": 1.35, "r²SCAN+rVV10 with spin–orbit coupling": 1.41}, "below_the_conduction_band_eV": {"HSE06": 0.56, "screened hybrid": 0.78, "r²SCAN+rVV10": 0.32, "rev-vdW-DF2": 0.38, "r²SCAN+rVV10 with spin–orbit coupling": 0.32}}], "agreement_of_the_methods": "HSE06, r²SCAN+rVV10 and rev-vdW-DF2 agree on the sign of the formation energy from the elements, and span 0.15 eV, or 8% of the largest. HSE06, screened hybrid, r²SCAN+rVV10 and rev-vdW-DF2 agree on its charge at mid-gap. From the vacuum, the 4 functionals' (+1/0) levels span 0.13 eV, or 6% of HSE06's gap. From the vacuum, the 4 functionals' (0/-1) levels span 0.13 eV, or 6% of HSE06's gap.", "states": [{"charge": 1, "method": "HSE06", "net_spin_μB": 2, "structure": "One Sc lies 0.58 Å outwards and 0.47 Å sideways from a site of S, with 4 S at 2.69 (×2) and 3.11 (×2) Å and 4 Mo at 2.77 (×2), 3.12 and 3.80 Å.", "largest_moments_μB": ["Sc 0.61", "Mo 0.45", "Mo 0.35", "Mo 0.35"], "Bader_charges_e": ["Sc +1.54"], "one_electron_levels_in_the_gap_eV": {"HSE06": ["0.14: up, filled, 58% on Mo, 26% on S, 17% on Sc", "2.12: up, empty, 60% on Mo, 24% on S, 16% on Sc", "1.21: down, empty, 55% on Mo, 23% on S, 22% on Sc", "1.44: down, empty, 55% on Mo, 25% on S, 20% on Sc"], "r²SCAN+rVV10 with spin–orbit coupling": ["0.14: filled", "0.70: empty", "0.93: empty", "1.60: empty", "1.67: empty"]}, "charge_correction_eV": 0.89, "nearest_atoms": ["Sc 0.00 0.00 2.03", "Mo -1.94 1.12 -0.15", "Mo -0.40 -1.56 -0.23", "Mo 1.16 1.12 -0.23", "S 1.12 -2.38 1.47", "S 2.62 0.22 1.47", "S 1.10 2.85 1.45", "S -1.92 -2.38 1.45", "S -1.93 2.88 1.47", "S -3.45 0.23 1.47", "S -0.41 0.24 -1.76"], "next_states_found": [{"higher_by_eV": {"HSE06": 0.0}, "net_spin_μB": 0, "structure": "One Sc lies 0.57 Å outwards and 0.59 Å sideways from a site of S, with 4 S at 2.62 (×2) and 3.08 (×2) Å and 3 Mo at 2.62 and 3.04 (×2) Å. Its moments are opposed (a broken-symmetry state), so this isn't a true gap between multiplets."}]}, {"charge": 0, "method": "HSE06", "net_spin_μB": 1, "structure": "One Sc lies 0.47 Å outwards and 0.43 Å sideways from a site of S, with 4 S at 2.71 (×2), 3.09 and 3.13 Å and 4 Mo at 2.71 (×2), 3.01 and 3.77 Å.", "largest_moments_μB": ["Mo 0.52", "Sc 0.22", "Mo 0.09", "Mo 0.07"], "Bader_charges_e": ["Sc +1.50"], "one_electron_levels_in_the_gap_eV": {"HSE06": ["0.40: up, filled, 54% on Mo, 23% on S, 22% on Sc", "0.44: up, filled, 56% on Mo, 25% on S, 19% on Sc", "0.53: down, filled, 53% on Mo, 24% on Sc, 23% on S", "1.69: down, empty, 56% on Mo, 25% on S, 20% on Sc"], "r²SCAN+rVV10 with spin–orbit coupling": ["0.44 (×2): filled", "0.55: filled", "1.17: empty"]}, "nearest_atoms": ["Sc 0.00 0.00 1.90", "Mo -1.90 1.08 -0.16", "Mo -0.40 -1.63 -0.24", "Mo 1.20 1.13 -0.24", "S 2.65 0.21 1.46", "S 1.13 -2.42 1.46", "S -1.88 2.84 1.46", "S -3.41 0.18 1.46", "S 1.14 2.84 1.44", "S -1.91 -2.44 1.44", "S -0.38 0.20 -1.75"]}, {"charge": -1, "method": "HSE06", "net_spin_μB": 0, "structure": "One Sc lies 0.38 Å outwards from a site of S, with 3 Mo at 2.74 Å and 6 S at 3.05 Å.", "Bader_charges_e": ["Sc +1.45"], "one_electron_levels_in_the_gap_eV": {"HSE06": ["0.07: filled, 54% on Mo, 44% on S", "0.84 (×2): filled, 56% on Mo, 23% on S, 22% on Sc"], "r²SCAN+rVV10 with spin–orbit coupling": ["0.09 (×2): filled", "0.87 (×4): filled"]}, "charge_correction_eV": 0.67, "nearest_atoms": ["Sc 0.00 0.00 1.80", "Mo 0.00 -1.82 -0.24", "Mo -1.58 0.91 -0.24", "Mo 1.58 0.91 -0.24", "S -1.51 2.62 1.43", "S 1.52 -2.62 1.43", "S 3.02 -0.01 1.43", "S 1.51 2.62 1.43", "S -3.03 -0.01 1.43", "S -1.52 -2.62 1.43", "S 0.00 0.00 -1.77"]}], "run_times": ["r²SCAN+rVV10 single point in our DFT code (48 atoms): 16 s on 4 vCPUs (AMD EPYC).", "r²SCAN+rVV10 rough relaxations of the search, up to eight in turn, in our DFT code, 19 runs (48 atoms): 31 to 2,863 s each on 4 vCPUs (AMD EPYC 9755).", "relaxations with a learned potential, and not DFT (48 atoms): 5 s on one shared H100.", "relaxations with the learned potential PET-MAD, and not DFT (48 atoms): 110 s on 16 vCPUs (AMD EPYC).", "r²SCAN+rVV10 single point in our DFT code, 6 runs (108 atoms): 25 to 103 s each on 16 vCPUs (AMD EPYC, AMD EPYC 9755, Intel Xeon 6975P-C).", "r²SCAN+rVV10 relaxation in our DFT code, 7 runs (108 atoms): 71 to 316 s each on 16 vCPUs (AMD EPYC 9755, Intel Xeon 6975P-C, Intel Xeon Platinum 8124M).", "HSE06 single point in our DFT code (108 atoms): 13 s on one H200.", "HSE06 relaxation in our DFT code, 10 runs (108 atoms): 12 to 43 s each on one H100.", "HSE06 search for a lower electronic state in our DFT code, 5 runs (108 atoms): 28 to 43 s each on one H100.", "r²SCAN+rVV10 search for a lower electronic state in our DFT code, 5 runs (108 atoms): 276 to 991 s each on 16 vCPUs (AMD EPYC 9755, Intel Xeon 6975P-C, Intel Xeon Platinum 8488C).", "screened hybrid single point in our DFT code (108 atoms): 22 s on one H200.", "screened hybrid single point with a search for a lower electronic state in our DFT code, 4 runs (108 atoms): 40 to 73 s each on one H100.", "rev-vdW-DF2 single point in our DFT code (108 atoms): 21 s on 16 vCPUs (AMD EPYC).", "rev-vdW-DF2 relaxation with a search for a lower electronic state in our DFT code, 4 runs (108 atoms): 67 to 244 s each on 16 vCPUs (AMD EPYC 9755, Intel Xeon 6975P-C).", "r²SCAN+rVV10 spin–orbit single point in our DFT code (108 atoms): 10 s on one H200.", "r²SCAN+rVV10 spin–orbit single point with a search for a lower electronic state in our DFT code, 4 runs (108 atoms): 19 to 35 s each on one H100."]}